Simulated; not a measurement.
{"property": "energy of a planar fault", "host": "ScN", "host_structure": "rock-salt", "fault": "coherent twin boundary through the anions on (1 1 1)", "series": ["The coherent twin boundary through the anions on (1 1 1) in rock-salt crystals", "Planar faults in rock-salt ScN"], "definition": "The energy is the excess over the perfect crystal, for each unit of the fault's area. The crystal is mirrored across the boundary.", "method": "r²SCAN, with plane waves and PAW, in a periodic cell of 44 atoms with no vacuum, and two boundaries in its 57 Å. The learned potential PET-MAD relaxed 4 shaken starts, and 4 in cells doubled in the plane. r²SCAN relaxed the ideal structure, the potential's lowest and a shake of the best, with the atoms and the cell's third vector free. No atom was added or removed. The plane waves faded out smoothly about a cutoff of 510 eV, with Gaussian smearing of 0.01 eV, and energies are taken to zero width. It was relaxed on 9×9×1 k-points, and its energy is on 14×14×1. The DFT code's search for lower electronic states ran on each final structure, and included magnetic ones. HSE06, PBEsol and LDA repeated it as single points on r²SCAN's structures, at 480, 480 and 480 eV. The structures were scaled by 0.993 for PBEsol and 0.985 for LDA, which brings the pure host to that functional's own volume. HSE06 took the coarser mesh, and its energies add r²SCAN's change from that to the finer one. TASK gave band edges alone. There is no spin–orbit coupling, and no vibration or temperature. Neighbours are listed out to 2.74 Å, or to 1.22 times the nearest one's distance if that is more.", "known_errors": "Boundaries of this sort haven't been checked against measurements. Cells half as long again moved 14 faults' energies by 1.2 mJ/m² (0.5%) on average, and at most by 9 (2.5%). A search with about three times the starts changed none of 19 boundaries drawn at random.", "fault_energy_mJ_per_m2": {"r2SCAN": 1296, "HSE06": 1334, "PBEsol": 1337, "LDA": 1396}, "agreement": "The methods agree on the sign. They span 100, or 7% of their mean size.", "band_edges": {"about": "These are one-electron levels of the repeated cell, with no exciton. Each shift is from the perfect crystal's edge, aligned by the atoms' potentials midway between faults, and a narrowing over the gap means that the bands overlap. r²SCAN looked for the edges at the crystal's valleys and along lines of the plane's zone, and the other functionals took its best k-points, which are in the cell's first two reciprocal vectors. A share is a level's within 4 Å of a fault's middle, where 32% of the atoms lie. A level that the fault binds weakly or repels depends on the faults' spacing. A shift away from the gap comes from the repetition, and a lone fault has none. Against 12 measured falls of an exciton's energy at stacking faults, HSE06's narrowing had a median error of 23% (0.03 eV). It was within 15% for six of seven faults in 4H-SiC and 78% too large for the (4,1) fault, and 31 to 52% too small in GaN, ZnO and GaAs. Other boundaries' levels weren't checked. Cells half as long again moved five narrowings by 0.02 eV (14%) on average, and more than doubled 3C-SiC's, which is polar.", "HSE06": {"perfect_gap_eV": 0.916, "narrowing_eV": 0.055, "last_filled_level": {"shift_eV": 0.146, "share_near_a_fault": 0.62, "k_in_the_plane": [0.0, 0.0]}, "first_empty_level": {"shift_eV": 0.091, "share_near_a_fault": 0.2, "k_in_the_plane": [0.5, 0.0]}}, "r2SCAN": {"perfect_gap_eV": 0.33, "narrowing_eV": 0.047, "last_filled_level": {"shift_eV": 0.135, "share_near_a_fault": 0.61, "k_in_the_plane": [0.0, 0.0]}, "first_empty_level": {"shift_eV": 0.088, "share_near_a_fault": 0.22, "k_in_the_plane": [0.5, 0.0]}}, "TASK": {"perfect_gap_eV": 0.745, "narrowing_eV": 0.062, "last_filled_level": {"shift_eV": 0.146, "share_near_a_fault": 0.62, "k_in_the_plane": [0.0, 0.0]}, "first_empty_level": {"shift_eV": 0.084, "share_near_a_fault": 0.2, "k_in_the_plane": [0.5, 0.0]}}, "agreement_on_the_narrowing": "The methods agree on the sign. They span 0.015, or 27% of their mean size."}, "at_the_fault_r2SCAN": {"energy_for_each_cell_of_the_plane_meV": 708.3, "area_of_that_cell_ang2": 8.76, "on_the_coarser_mesh_mJ_per_m2": 1295, "expansion_along_the_normal_ang": 0.145, "nearest_inequivalent_atoms": [{"element": "N", "height_ang": -5.27, "neighbours_ang": "6 Sc at 2.249", "bader_charge_e": -1.88}, {"element": "Sc", "height_ang": -3.97, "neighbours_ang": "6 N at 2.249", "bader_charge_e": 1.88}, {"element": "N", "height_ang": -2.67, "neighbours_ang": "3 Sc at 2.245, 3 Sc at 2.251", "bader_charge_e": -1.89}, {"element": "Sc", "height_ang": -1.37, "neighbours_ang": "3 N at 2.245, 3 N at 2.293", "bader_charge_e": 1.88}, {"element": "N", "height_ang": 0.0, "neighbours_ang": "6 Sc at 2.293", "bader_charge_e": -1.86}]}, "starts_on_the_coarser_mesh_r2SCAN": [{"start": "the ideal structure", "atoms": 44, "energy_mJ_per_m2": 1295, "sideways_move_from_the_ideal_ang": 0.0, "ended": "as the one given"}, {"start": "the potential's lowest", "atoms": 44, "energy_mJ_per_m2": 1295, "sideways_move_from_the_ideal_ang": 0.0}, {"start": "a shake of the best", "atoms": 44, "energy_mJ_per_m2": 1295, "sideways_move_from_the_ideal_ang": 0.01}], "perfect_crystal_r2SCAN": {"space_group": "Fm-3m (225)", "unstrained_cell_to_which_the_indices_refer": {"a_ang": 4.498, "b_ang": 4.498, "c_ang": 4.498, "alpha": 90.0, "beta": 90.0, "gamma": 90.0}, "bulk_modulus_at_fixed_shape_and_sites_GPa": 213, "unstrained_gap_eV": 0.33, "atoms": [{"element": "N", "neighbours_ang": "6 Sc at 2.249", "bader_charge_e": -1.88}, {"element": "Sc", "neighbours_ang": "6 N at 2.249", "bader_charge_e": 1.88}]}, "structure_r2SCAN": {"space_group": "P6_3/mmc (194)", "cell_ang": [[3.18, 0.0, 0.0], [1.59, 2.754, 0.0], [0.0, 0.0, 57.419]], "atoms_ang": ["Sc 0.000 0.000 -0.128", "N 1.590 0.918 1.170", "Sc 3.180 1.836 2.468", "N 0.000 0.000 3.767", "Sc 1.590 0.918 5.065", "N 3.180 1.836 6.364", "Sc 0.000 0.000 7.662", "N 1.590 0.918 8.961", "Sc 3.180 1.836 10.258", "N 0.000 0.000 11.560", "Sc 1.590 0.918 12.852", "N 3.180 1.836 14.226", "Sc 1.590 0.918 15.600", "N 0.000 0.000 16.893", "Sc 3.180 1.836 18.195", "N 1.590 0.918 19.492", "Sc 0.000 0.000 20.791", "N 3.180 1.836 22.089", "Sc 1.590 0.918 23.388", "N 0.000 0.000 24.686", "Sc 3.180 1.836 25.984", "N 1.590 0.918 27.283", "Sc 0.000 0.000 28.581", "N 3.180 1.836 29.880", "Sc 1.590 0.918 31.178", "N 0.000 0.000 32.476", "Sc 3.180 1.836 33.775", "N 1.590 0.918 35.073", "Sc 0.000 0.000 36.372", "N 3.180 1.836 37.670", "Sc 1.590 0.918 38.968", "N 0.000 0.000 40.270", "Sc 3.180 1.836 41.562", "N 1.590 0.918 42.936", "Sc 3.180 1.836 44.310", "N 0.000 0.000 45.602", "Sc 1.590 0.918 46.904", "N 3.180 1.836 48.202", "Sc 0.000 0.000 49.500", "N 1.590 0.918 50.799", "Sc 3.180 1.836 52.097", "N 0.000 0.000 53.395", "Sc 1.590 0.918 54.694", "N 3.180 1.836 55.992"]}, "run_times": ["r²SCAN relaxation of the perfect crystal, in the DFT code (2 atoms): 12 s on 8 vCPUs (AMD EPYC).", "a search of a boundary's structures on the learned potential PET-MAD (44 atoms): 48 s on 16 vCPUs (AMD EPYC).", "r²SCAN relaxation of a fault, with single points of it and of the perfect crystal, in the DFT code (44 atoms): 945 s on 16 vCPUs (AMD EPYC).", "HSE06 single points on r²SCAN's structures, in the DFT code (44 atoms): 2,183 s on 16 vCPUs (Intel Xeon 6975P-C).", "PBEsol search for the perfect crystal's volume, in the DFT code (2 atoms): 7 s on 8 vCPUs (AMD EPYC 9755).", "PBEsol single points on r²SCAN's structures, in the DFT code (44 atoms): 363 s on 16 vCPUs (Intel Xeon 6975P-C).", "LDA search for the perfect crystal's volume, in the DFT code (2 atoms): 6 s on 8 vCPUs (AMD EPYC 9755).", "LDA single points on r²SCAN's structures, in the DFT code (44 atoms): 692 s on 16 vCPUs (Intel Xeon Platinum 8488C).", "TASK single points on r²SCAN's structures, in the DFT code (44 atoms): 1,162 s on 16 vCPUs (Intel Xeon 6975P-C)."]}